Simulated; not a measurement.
{"formula": "GeTe", "space_group": "R3m", "property": "spin–orbit splittings at the band edges", "method": {"name": "r²SCAN with spin–orbit coupling", "program": "dft", "known_error": "In our tests on 11 semiconductors with no atom heavier than tellurium, r²SCAN's split-off energies were typically 5% under the measured ones (in Carrier and Wei, arXiv:cond-mat/0403409), while its gaps are usually too narrow, and its spin splittings have had only one test against measurement (Sakano et al., arXiv:1205.3005)."}, "notes": ["The bands, and so the gap, were made self-consistent with spin–orbit coupling, with no atom moved.", "Coordinates of k are in the reciprocal axes of the conventional cell.", "The remaining notes are on the crystal's structure and ground state.", "A real form can lie above another if it is made at high pressure or temperature. DFT can also misrank two forms, as r²SCAN puts rutile above anatase, and hcp Co above bcc.", "Without spin–orbit coupling, a narrow gap in r²SCAN+rVV10 of a compound of Sb, Te, Hg or Tl can be too wide as well as too narrow."], "caution": "The crystal's structure or ground state is in some doubt; see the notes after the results.", "values": {"r²SCAN_gap_without_the_coupling_eV": 0.52, "r²SCAN_gap_with_the_coupling_eV": 0.42, "valence_top_at": "near k = (0.15, 0.02, 0.79)", "conduction_bottom_at": "near k = (0.49, 0.02, 0.5)", "valence_spin_splitting_meV": 180, "conduction_spin_splitting_meV": 40, "conduction_spin_splitting_coefficient_α_eV_Å": 0.95}, "measured": ["The measured band gap is 0.6 eV, at an unstated temperature, taken here to be of the form with space group R3m (quoted by Nakamura et al., Scientific Reports, 2020).", "A measured gap includes the effects of vibrations and of spin–orbit coupling, which usually narrow it, and an optical one is lower again by the exciton's binding. Where the gap is indirect, a value that isn't said to be direct or indirect may be the lowest direct gap.", "Measured: band gap 0.6 eV (distorted rock salt).", "Measured: optical gap 0.8 eV (crystalline, approximate absorption edge, probably Burstein-shifted above the true gap)."], "structure": {"cell": {"a": 4.172, "c": 10.811}, "sites": [["Ge", "3a", 0, 0, 0], ["Te", "3a", 0, 0, 0.4677]], "relaxed_in": "r²SCAN+rVV10", "starting_structure": "a calculated one from the Materials Project"}, "ground_state": {"method": "r²SCAN+rVV10", "program": "dft", "energy_above_hull_meV_per_atom": 24, "magnetic_order": "none"}, "notes_on_the_results": {"notes": ["Without the coupling, neither edge is a threefold level that lies clear of the other bands, so no split-off energy is given.", "Spins at the valence edge: the band's two branches lie 175 meV apart. The edge is a valley away from the k-points at which time reversal makes them meet, so it has no Rashba coefficient. Of such points the band comes nearest to the edge at the zone-boundary point k = (0.5, 0, 0.5), 274 meV lower, near which its branches part by 2αk, with α of 1.93 eV Å along [0 1 0], 0.62 roughly along [3 1 −2], and next to nothing at right angles to both.", "Spins at the conduction edge: the band's two branches lie 40 meV apart. The edge lies 0.023 Å⁻¹ from the zone-boundary point k = (0.5, 0, 0.5), where time reversal makes them meet, and 14 meV lower than the band there. Near that point they part by 2αk, with a linear coefficient α of 0.95 eV Å along [0 1 0], 0.47 roughly along [3 1 1], and next to nothing at right angles to both. The spins mix Rashba's pattern with Dresselhaus's. Their component along any one axis makes up at most 79% of their squared length, with each direction of k weighted by its splitting squared. The points that are equivalent to it, or nearly, have other axes, and over them all the share is 49%.", "The remaining notes are on the crystal's structure and ground state.", "The crystal lies 24 meV per atom above another structure of this formula, one from Alexandria in space group R-3m, whose strongest bonds, judged by their lengths, form layers."]}, "run_times": {"this_property": ["r²SCAN single point, 2 runs (2 atoms): 1 s (196 k-points) and 2 s (9×9×9 k-mesh) on 4 vCPUs (AMD EPYC).", "r²SCAN single point with band energies, 3 runs (2 atoms, 432 k-points): from 2 s (bands at 11 k-points) to 5 s (bands at 249 k-points) on 4 vCPUs (AMD EPYC), summing to 11 s.", "r²SCAN+SOC single point with band energies (2 atoms, 320 k-points, with a search for the band edges): 41 s on 4 vCPUs (AMD EPYC).", "Together these used 3.7 vCPU-minutes."]}}